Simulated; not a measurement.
{"formula": "Ra2OsH6", "space_group": "Fm-3m", "property": "electric field gradients and quadrupole couplings", "method": {"name": "r²SCAN", "program": "dft", "known_error": "In our tests on 74 crystals, 83 quadrupole couplings of various elements lay typically 10% from the measured ones, and within 25% four times in five, though small ones can be far off."}, "notes": ["The gradients are for atoms at rest. Vzz is the tensor's principal value of largest size. A coupling is the size of eQVzz/h, for the isotope's tabulated quadrupole moment Q (Stone, IAEA, INDC(NDS)-0833, 2021).", "Spin–orbit coupling is left out, which can move the gradients at and beside Os. In our tests it moved some heavy elements' by next to nothing, and Bi's in Bi₂Se₃ by over half.", "Our tests had no ²H.", "The remaining notes are on the crystal's structure and ground state.", "Nearly all the compounds of Ra from which the hull is built are copies of like elements' compounds, so a missing competing phase is likelier than usual.", "The gap in r²SCAN is typically 20 to 30% too narrow, by our tests."], "values": {"sites": {"Ra": {"Vzz_1e21_V_per_m2": 0.0}, "Os": {"Vzz_1e21_V_per_m2": 0.0}, "H": {"Vzz_1e21_V_per_m2": 1.02, "asymmetry": 0.0, "Vzz_axis": "along ⟨100⟩ (towards a neighbouring Os)", "isotope": "2H", "quadrupole_coupling_size_MHz": 0.071, "highest_NQR_line_MHz": 0.053}}}, "structure": {"cell": {"a": 8.281}, "sites": [["Ra", "8c", 0.25, 0.25, 0.25], ["Os", "4a", 0, 0, 0], ["H", "24e", 0.2095, 0, 0]], "relaxed_in": "r²SCAN", "starting_structure": "a guess, made by putting other elements into another crystal's structure, with its cell estimated from like compounds, by learned potentials and a fit to DFT's volumes"}, "ground_state": {"method": "r²SCAN", "program": "dft", "energy_above_hull_meV_per_atom": 0, "magnetic_order": "none"}, "notes_on_the_results": {"notes": ["Among the atoms of H, Vzz lies along 3 different directions."]}, "run_times": {"this_property": ["r²SCAN single point with electric field gradients (9 atoms, 7×7×7 k-mesh): 5 s on 4 vCPUs (Intel Xeon)."]}}